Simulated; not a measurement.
{"series": "SiClCH2CHCH2* → SiCH2CHCH2* + Cl*, on the clean faces of conductors", "what_changes": "the face", "about": "These values are gathered from the members' own records, and the series may have further members that aren't given here. A pair of members is compared in the methods that have both. The methods disagree on it if two put it in opposite orders, each by more than any stated margin, and it's otherwise too close to tell if one is within that margin. Signs are counted likewise. A percentage is null where the mean size is within the margin. Agreement between methods doesn't show that they're right.", "quantities": [{"quantity": "the reaction's energy, in eV", "methods_and_checks": ["Plane-wave PAW DFT. rev-vdW-DF2 made the structures and vibrations, from starts that learned potentials proposed, and r²SCAN+rVV10, optB88-vdW and RPBE are single points on those structures. optB88-vdW is close kin to rev-vdW-DF2, so their agreement shows little, and RPBE has no dispersion, so it binds large fragments too weakly. A star marks what is adsorbed. Each fragment is alone in its cell on a clean face, where a film that grows is crowded and rough. Energies are electronic, with no zero-point energy unless they say so. Against 9 binding energies of H, O and small molecules on Ru, Rh and Ir, derived from measurements, the mean absolute error was 0.33 eV (29% of the mean size) in rev-vdW-DF2, 0.49 (43%) in r²SCAN+rVV10, 0.33 (29%) in optB88-vdW and 0.29 (25%) in RPBE. In rev-vdW-DF2, all of them were too strong. RPBE's error is mostly that of NH₃ and two alkanes, which it binds too weakly or not at all. In rev-vdW-DF2, 7 differences between them of over 0.2 eV (0.61 on average) were 25% off, and 100% had the right sign. So rev-vdW-DF2 missed our pass mark (0.2 eV and 25%, with differences under 50% off and 85% right in sign). Trends between faces are barely tested. No measured case had a halogen, a precursor or a large ligand, or was on Mo or a compound."], "members": [{"member": "CoSi(100)", "rev-vdW-DF2": 0.28, "r²SCAN+rVV10": 0.32, "optB88-vdW": 0.29, "RPBE": 0.18}, {"member": "CoSi₂(110)", "note": "SiClCH2CHCH2* moves an atom of the slab by 0.83 Å, so it doesn't simply lie on the face as that was cut.", "rev-vdW-DF2": 0.27, "r²SCAN+rVV10": 0.11, "optB88-vdW": 0.5, "RPBE": 0.19}, {"member": "CoSi₂(111)", "rev-vdW-DF2": 0.17, "r²SCAN+rVV10": 0.08, "optB88-vdW": 0.22, "RPBE": -0.17}, {"member": "IrSi(011)", "rev-vdW-DF2": 0.01, "r²SCAN+rVV10": 0.16, "optB88-vdW": -0.12, "RPBE": -0.44}, {"member": "MnP-type RhSi(011)", "rev-vdW-DF2": -0.07, "r²SCAN+rVV10": -0.03, "optB88-vdW": -0.13, "RPBE": -0.53}, {"member": "NiSi(010)", "rev-vdW-DF2": 0.08, "r²SCAN+rVV10": 0.01, "optB88-vdW": 0.11, "RPBE": 0.15}, {"member": "NiSi(111)", "note": "SiClCH2CHCH2* moves an atom of the slab by 1.18 Å, so it doesn't simply lie on the face as that was cut. ", "rev-vdW-DF2": -0.22, "r²SCAN+rVV10": -0.4, "optB88-vdW": -0.15, "RPBE": -0.2}, {"member": "NiSi₂(111)", "rev-vdW-DF2": -0.04, "r²SCAN+rVV10": -0.07, "optB88-vdW": -0.06, "RPBE": -0.07}, {"member": "PtSi(011)", "rev-vdW-DF2": -0.2, "r²SCAN+rVV10": -0.25, "optB88-vdW": -0.11, "RPBE": -0.32}, {"member": "δ-Ni₂Si(100)", "rev-vdW-DF2": -0.19, "r²SCAN+rVV10": -0.29, "optB88-vdW": -0.16, "RPBE": -0.21}], "agreement": {"margin": 0.05, "all methods but RPBE": {"on_each_member's_sign": {"agree": 6, "disagree": 1, "too_close_to_tell": 3}, "on_each_pair's_order": {"agree": 26, "disagree": 4, "too_close_to_tell": 15}}, "all methods": {"on_each_member's_sign": {"agree": 5, "disagree": 2, "too_close_to_tell": 3}, "on_each_pair's_order": {"agree": 20, "disagree": 13, "too_close_to_tell": 12}}, "r²SCAN+rVV10 against rev-vdW-DF2": {"on_each_member's_sign": {"agree": 6, "disagree": 0, "too_close_to_tell": 4}, "on_each_pair's_order": {"agree": 34, "disagree": 2, "too_close_to_tell": 9}, "mean_difference": -0.045, "mean_absolute_difference_as_percent_of_the_mean_size": 59.5, "mean_absolute_difference_in_changes_between_members_as_percent_of_their_mean_size": 52.2}, "optB88-vdW against rev-vdW-DF2": {"on_each_member's_sign": {"agree": 8, "disagree": 0, "too_close_to_tell": 2}, "on_each_pair's_order": {"agree": 31, "disagree": 0, "too_close_to_tell": 14}, "mean_difference": 0.03, "mean_absolute_difference_as_percent_of_the_mean_size": 47.1, "mean_absolute_difference_in_changes_between_members_as_percent_of_their_mean_size": 48.2}, "RPBE against rev-vdW-DF2": {"on_each_member's_sign": {"agree": 7, "disagree": 1, "too_close_to_tell": 2}, "on_each_pair's_order": {"agree": 27, "disagree": 8, "too_close_to_tell": 10}, "mean_difference": -0.151, "mean_absolute_difference_as_percent_of_the_mean_size": 110.5, "mean_absolute_difference_in_changes_between_members_as_percent_of_their_mean_size": 98.6}}}, {"quantity": "the barrier, as the rise from the reactants to the highest of them, the top and the products, in eV", "methods_and_checks": ["Plane-wave PAW DFT. rev-vdW-DF2 made the structures and vibrations, from starts that learned potentials proposed, and r²SCAN+rVV10, optB88-vdW and RPBE are single points on those structures. optB88-vdW is close kin to rev-vdW-DF2, so their agreement shows little, and RPBE has no dispersion, so it binds large fragments too weakly. A star marks what is adsorbed. Each fragment is alone in its cell on a clean face, where a film that grows is crowded and rough. Energies are electronic, with no zero-point energy unless they say so. Against 15 barriers of small molecules on Ru, Rh, Ir and NiAl, derived from measurements (three are those of functionals that match molecular beams, one of them RPBE), the mean absolute error was 0.41 eV (46% of the mean size) in rev-vdW-DF2, 0.50 (55%) in r²SCAN+rVV10, 0.35 (39%) in optB88-vdW and 0.16 (18%) in RPBE. On average rev-vdW-DF2 put the 7 from the gas 0.56 eV (77%) too low, the 5 splittings on the surface 0.29 eV (31%) too low and the 3 recombinations 0.28 eV (22%) too high. In rev-vdW-DF2, 29 differences between them of over 0.2 eV (0.87 on average) were 58% off, and 86% had the right sign. So rev-vdW-DF2 missed our pass mark (0.2 eV and 25%, with differences under 50% off and 85% right in sign). RPBE met it. Trends between faces are barely tested. No measured case had a halogen, a precursor or a large ligand, or was on Mo or a silicide."], "members": [{"member": "CoSi(100)", "rev-vdW-DF2": 0.39, "r²SCAN+rVV10": 0.42, "optB88-vdW": 0.37, "RPBE": 0.37}, {"member": "CoSi₂(110)", "note": "SiClCH2CHCH2* moves an atom of the slab by 0.83 Å, so it doesn't simply lie on the face as that was cut.", "rev-vdW-DF2": 0.7, "r²SCAN+rVV10": 0.68, "optB88-vdW": 0.9, "RPBE": 0.61}, {"member": "CoSi₂(111)", "note": "On a rigid slab the saddle has no imaginary mode, so its lowest one is left out of the rates.", "rev-vdW-DF2": 0.91, "r²SCAN+rVV10": 1.11, "optB88-vdW": 0.84, "RPBE": 0.86}, {"member": "IrSi(011)", "note": "On a rigid slab the saddle has no imaginary mode, so its lowest one is left out of the rates.", "rev-vdW-DF2": 0.42, "r²SCAN+rVV10": 0.47, "optB88-vdW": 0.45, "RPBE": 0.35}, {"member": "MnP-type RhSi(011)", "rev-vdW-DF2": 0.29, "r²SCAN+rVV10": 0.34, "optB88-vdW": 0.26, "RPBE": 0.09}, {"member": "NiSi(010)", "rev-vdW-DF2": 0.3, "r²SCAN+rVV10": 0.3, "optB88-vdW": 0.34, "RPBE": 0.42}, {"member": "NiSi(111)", "note": "SiClCH2CHCH2* moves an atom of the slab by 1.18 Å, so it doesn't simply lie on the face as that was cut. ", "rev-vdW-DF2": 0.27, "r²SCAN+rVV10": 0.26, "optB88-vdW": 0.29, "RPBE": 0.37}, {"member": "NiSi₂(111)", "rev-vdW-DF2": 0.57, "r²SCAN+rVV10": 0.69, "optB88-vdW": 0.57, "RPBE": 0.62}, {"member": "PtSi(011)", "rev-vdW-DF2": 0.6, "r²SCAN+rVV10": 0.6, "optB88-vdW": 0.66, "RPBE": 0.65}, {"member": "δ-Ni₂Si(100)", "rev-vdW-DF2": 0.3, "r²SCAN+rVV10": 0.31, "optB88-vdW": 0.35, "RPBE": 0.36}], "agreement": {"margin": 0.05, "all methods but RPBE": {"on_each_member's_sign": {"agree": 10, "disagree": 0}, "on_each_pair's_order": {"agree": 33, "disagree": 2, "too_close_to_tell": 10}}, "all methods": {"on_each_member's_sign": {"agree": 10, "disagree": 0}, "on_each_pair's_order": {"agree": 28, "disagree": 4, "too_close_to_tell": 13}}, "r²SCAN+rVV10 against rev-vdW-DF2": {"on_each_member's_sign": {"agree": 10, "disagree": 0}, "on_each_pair's_order": {"agree": 36, "disagree": 0, "too_close_to_tell": 9}, "mean_difference": 0.043, "mean_absolute_difference_as_percent_of_the_mean_size": 10.3, "mean_absolute_difference_in_changes_between_members_as_percent_of_their_mean_size": 30.2}, "optB88-vdW against rev-vdW-DF2": {"on_each_member's_sign": {"agree": 10, "disagree": 0}, "on_each_pair's_order": {"agree": 34, "disagree": 1, "too_close_to_tell": 10}, "mean_difference": 0.028, "mean_absolute_difference_as_percent_of_the_mean_size": 10.9, "mean_absolute_difference_in_changes_between_members_as_percent_of_their_mean_size": 32.3}, "RPBE against rev-vdW-DF2": {"on_each_member's_sign": {"agree": 10, "disagree": 0}, "on_each_pair's_order": {"agree": 29, "disagree": 1, "too_close_to_tell": 15}, "mean_difference": -0.005, "mean_absolute_difference_as_percent_of_the_mean_size": 17.1, "mean_absolute_difference_in_changes_between_members_as_percent_of_their_mean_size": 47.7}}}]}